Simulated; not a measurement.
{"title": "Diffusion of N through OsAl, as an interstitial", "series": ["Light impurities in OsAl, between the sites", "N in intermetallic compounds, between the sites"], "method": "Plane-wave PAW DFT in VASP 6.6.1, in a neutral periodic cell of the ideal crystal, of fixed size, with no spin–orbit coupling. The supercells have no spin, though PBEsol tested the guest's main structures for a moment. The learned potentials PET-MAD-S 1.6 and PET-OMat-S 1.0 proposed structures and shaped the optimiser's steps, and give none of the values. r²SCAN relaxed them with quicker settings: a coarse 2×2×2 k-mesh, a smearing of 0.2 eV, a cutoff of 400 eV, and softer PAW datasets, some with fewer semicore shells. Those also gave the guest's force constants, by central differences with the host held still. Its final energies are single points at 500 eV, with the recommended or harder datasets, on a 5×5×5 mesh in the coarse mesh's density (Harris's energy), extrapolated from a smearing of 0.1 eV to none. For those each structure was given any symmetry that it had within 0.1 Å, and stretched to those datasets' lattice, which was relaxed at 800 eV. r²SCAN+rVV10, PBEsol and RPBE gave single points at those structures on the coarse mesh, stretched to each one's own lattice (for r²SCAN+rVV10 only to first order, by the pressure), and take r²SCAN's correction for the mesh and its force constants. Each relaxed its own gases and elements.", "search": "Between them the potentials found 8 forms and tried 52 paths. r²SCAN's runs on those that could matter numbered 4 for single points, 1 for relaxations and 3 for searches for saddles. Each new saddle that converged was followed down to its ends. Twenty random cases were searched again, harder and from another seed but with the same potentials. They gave no path that was over 0.02 eV (1%) lower. The guest may push out a host atom that stays near, but the crystal has no other defect. In a real film, grain boundaries are often much faster than the lattice.", "definitions": "A migration barrier is the highest saddle of the lowest path found on which the guest can travel without end in those directions, over its lowest form. Directions are on the conventional cell's three axes. The diffusivity is a lone interstitial's, from harmonic transition-state theory for each hop found, summed over the crystal's network of them. It counts only the guest's own vibrations, and leaves out the host's, tunnelling, recrossing, expansion, melting and changes of phase. The theory fails where a barrier is under a few kT, and an error of 0.1 eV is 0.75 decades at 400 °C. The activation energy and D₀ are those of the tangent to ln D against 1/kT. The permeability is the interstitials' steady flux times a film's thickness, with 1 bar of each named gas on one side and no guest on the other. It assumes a dilute solution, surfaces in equilibrium with the gases, and that no compound of the guest forms, so under a reactive gas it's only a coefficient, to be scaled down to the guest's real activity. A relaxation volume is the defect's swelling of the crystal at a fixed shape: the rise in the cell's pressure times its volume, over the bulk modulus for an even scaling of the perfect crystal. A free crystal's can differ much where the crystal is anisotropic or its atoms shift under pressure, and a small one even in sign. The strain energy is roughly what the even swelling would release, and hasn't been taken off.", "known_errors": "The main method was set against measurements of B, C, N or O in compounds: 1 of its activation energies was off by 8% (0.17 eV too high). That had too few cases for a verdict. Any other quantity here is unchecked. In tests, a still finer mesh moved barriers by up to 0.04 eV (3%) in eight cases, harder datasets at 600 eV by up to 0.01 eV (1%) in six, and a self-consistent density by as much in five. The fine mesh's own correction can be 0.2 eV (about 10%), so the path that the coarse one chose may not be quite the lowest. The cell's size wasn't tested. Relaxation volumes come from the coarse mesh, and were up to 12% off for five interstitials, and probably about 20% for copper's vacancy, though one doubtful test gave 50%. A hop that seemed to lie well under the highest had only one single point, which can miss its top.", "host": {"name": "OsAl", "structure": "CsCl type", "space_group": "Pm-3m (221)", "r²SCAN lattice constants, Å": [2.998, 2.998, 2.998], "r²SCAN bulk modulus, under a uniform stretch with no relaxation, GPa": 260, "supercell": "108 sites, about 13 Å or more from their images", "formation energy, eV per atom": {"r²SCAN": -0.48, "r²SCAN+rVV10": -0.46, "PBEsol": -0.37, "RPBE": -0.39}, "r²SCAN mean Bader charges, e": {"Os": -2.2, "Al": 2.2}}, "traps": "In r²SCAN, the Al vacancy binds this guest by 0.80 eV. That vacancy isn't a plain one: when alone a host atom takes another element's site, and with the guest a host atom takes another element's site. In r²SCAN, the Os vacancy binds this guest by 0.67 eV. Such traps lower the effective diffusivity, but not the steady permeation by interstitials.", "values": {"migration barrier in all three dimensions, eV": {"static": {"r²SCAN": 1.91, "r²SCAN+rVV10": 1.94, "PBEsol": 1.7, "RPBE": 1.52}, "with zero-point energies": {"r²SCAN": 1.89, "r²SCAN+rVV10": 1.92, "PBEsol": 1.67, "RPBE": 1.49}}, "agreement": "r²SCAN, r²SCAN+rVV10, PBEsol and RPBE put the lowest static barrier from 1.52 to 1.94 eV, a spread of 22% of r²SCAN's value.", "diffusivity": {"log₁₀ D, with D in m²/s": {"100 °C": {"r²SCAN": -31.8, "r²SCAN+rVV10": -32.2, "PBEsol": -28.9, "RPBE": -26.5}, "400 °C": {"r²SCAN": -20.3, "r²SCAN+rVV10": -20.5, "PBEsol": -18.7, "RPBE": -17.4}, "800 °C": {"r²SCAN": -14.9, "r²SCAN+rVV10": -15.1, "PBEsol": -13.9, "RPBE": -13.1}}, "activation energy at 400 °C, eV": {"r²SCAN": 1.92, "r²SCAN+rVV10": 1.95, "PBEsol": 1.7, "RPBE": 1.53}, "log₁₀ D₀ at 400 °C, with D₀ in m²/s": {"r²SCAN": -5.9, "r²SCAN+rVV10": -5.9, "PBEsol": -5.9, "RPBE": -5.9}}, "log₁₀ of the permeability, in atoms m⁻¹ s⁻¹": {"under N₂": {"100 °C": {"r²SCAN": -21.3, "r²SCAN+rVV10": -19.9, "PBEsol": -17.0, "RPBE": -23.2}, "400 °C": {"r²SCAN": -3.5, "r²SCAN+rVV10": -2.8, "PBEsol": -1.2, "RPBE": -4.6}, "800 °C": {"r²SCAN": 4.8, "r²SCAN+rVV10": 5.2, "PBEsol": 6.2, "RPBE": 4.1}}, "under NH₃ and H₂": {"100 °C": {"r²SCAN": -24.6, "r²SCAN+rVV10": -23.2, "PBEsol": -23.5, "RPBE": -24.3}, "400 °C": {"r²SCAN": -2.8, "r²SCAN+rVV10": -2.1, "PBEsol": -2.2, "RPBE": -2.7}, "800 °C": {"r²SCAN": 7.5, "r²SCAN+rVV10": 8.0, "PBEsol": 7.8, "RPBE": 7.6}}}}, "the lowest form, in r²SCAN": {"form": "The guest lies 1.5 Å from the nearest site, which is one of Al.", "guest's nearest atoms' distances, Å": {"Al": [1.83, 1.83], "Os": [2.14, 2.14, 2.14, 2.14]}, "guest's Bader charge, e": -1.68, "guest's Bader volume, Å³": 9.2, "quanta of the guest's vibrations, meV": [62, 62, 92], "relaxation volume, Å³": 6.5, "strain energy of the fixed cell, eV": 0.02, "atoms around the guest (x y z from it, Å)": "Al 0.00 1.83 0.00; Al 0.00 -1.83 0.00; Os -1.51 0.00 1.51; Os 1.51 0.00 -1.51; Os -1.51 0.00 -1.51; Os 1.51 0.00 1.51; Al 0.00 -1.54 3.00; Al -3.00 -1.54 0.00; Al 0.00 1.54 -3.00; Al 3.00 1.54 0.00; Al 0.00 -1.54 -3.00; Al 3.00 -1.54 0.00; Al 0.00 1.54 3.00; Al -3.00 1.54 0.00"}, "the highest saddle for travel in all three dimensions, in r²SCAN": {"on a hop in which": "the guest moves 2.12 Å", "form": "The guest lies 1.48 Å from the nearest site, which is one of Al.", "guest's nearest atoms' distances, Å": {"Al": [1.79, 2.27, 2.27], "Os": [1.9, 1.9]}, "guest's Bader charge, e": -1.47, "guest's Bader volume, Å³": 9.6, "quanta of the guest's vibrations across the path, meV": [83, 86], "relaxation volume, Å³": 10.6, "strain energy of the fixed cell, eV": 0.06, "atoms around the guest (x y z from it, Å)": "Al 1.27 -1.27 0.00; Os -0.56 0.56 1.73; Os -0.56 0.56 -1.73; Al -1.99 -1.09 0.00; Al 1.09 1.99 0.00; Al -2.03 2.03 0.00; Os -0.46 -2.56 -1.52; Os -0.46 -2.56 1.52; Os 2.56 0.46 -1.52; Os 2.56 0.46 1.52; Al 1.08 -1.08 3.01; Al 1.08 -1.08 -3.01"}, "path": {"about": "These hops can be repeated without end, with any steps between forms that differ by under 0.35 Å, which are taken to have no barrier and aren't listed. Energies here are r²SCAN's with the quicker settings, which can be 0.1 eV or more off, over form A, which is the lowest. A form with no energy wasn't fully relaxed in DFT, and its shape may be a learned potential's.", "forms": {"A": {"energy, eV": 0.0, "form": "The guest lies 1.5 Å from the nearest site, which is one of Al.", "guest's nearest atoms' distances, Å": {"Al": [1.83, 1.83], "Os": [2.14, 2.14, 2.14, 2.14]}}, "B": {"energy, eV": null, "form": "The guest lies 1.5 Å from the nearest site, which is one of Os.", "guest's nearest atoms' distances, Å": {"Os": [1.8, 1.8], "Al": [2.2, 2.2, 2.21, 2.21]}}}, "hops": [{"from": "A", "to": "B", "in which": "the guest moves 1.49 Å", "top, eV": 1.91}, {"from": "B", "to": "A", "in which": "the guest moves 1.49 Å", "top, eV": 1.91}]}, "run_times": ["a perfect crystal, relaxed in r²SCAN in VASP, 4 runs (1 to 2 atoms): 27 to 137 s each on 32 vCPUs (AMD EPYC).", "a perfect crystal, relaxed in PBEsol in VASP, 3 runs (1 to 2 atoms): 27 to 79 s each on 32 vCPUs (AMD EPYC).", "a perfect crystal, relaxed in RPBE in VASP, 3 runs (1 to 2 atoms): 27 to 114 s each on 32 vCPUs (AMD EPYC, Intel Xeon).", "a perfect crystal, relaxed in r²SCAN+rVV10 in VASP, 3 runs (1 to 2 atoms): 52 to 134 s each on 32 vCPUs (AMD EPYC, Intel Xeon).", "a reference gas, relaxed in r²SCAN in VASP, with its vibrations, 3 runs (2 to 4 atoms): 197 to 542 s each on 16 vCPUs (AMD EPYC).", "a reference gas, relaxed in PBEsol in VASP, with its vibrations, 3 runs (2 to 4 atoms): 131 to 211 s each on 16 vCPUs (AMD EPYC).", "a reference gas, relaxed in RPBE in VASP, with its vibrations, 3 runs (2 to 4 atoms): 90 to 210 s each on 16 vCPUs (AMD EPYC).", "a reference gas, relaxed in r²SCAN+rVV10 in VASP, with its vibrations, 3 runs (2 to 4 atoms): 550 to 1,448 s each on 16 vCPUs (AMD EPYC).", "single points in r²SCAN and r²SCAN+rVV10 in VASP, with Bader charges by critic2, and r²SCAN's levels on the fine mesh, 4 runs (108 to 109 atoms): 2,619 to 4,401 s each on 32 vCPUs (AMD EPYC, Intel Xeon).", "a PBEsol single point in VASP, on the coarse mesh, 4 runs (108 to 109 atoms): 424 to 795 s each on 16 vCPUs (AMD EPYC, Intel Xeon).", "a RPBE single point in VASP, on the coarse mesh, 4 runs (108 to 109 atoms): 488 to 692 s each on 16 vCPUs (AMD EPYC).", "a search for forms and paths with the learned potential PET-MAD-S 1.6, which only proposes structures (109 atoms): 724 s on 8 vCPUs (AMD EPYC).", "a search for forms and paths with the learned potential PET-OMat-S 1.0, which only proposes structures (109 atoms): 550 s on 8 vCPUs (AMD EPYC).", "the choice of the next runs, with any further paths from the learned potential PET-MAD-S 1.6, 4 runs: 2 to 3 s each on 4 vCPUs (AMD EPYC, Intel Xeon).", "a r²SCAN single point in VASP, to screen a proposed structure, 4 runs (109 atoms): 725 to 1,345 s each on 16 vCPUs (AMD EPYC, Intel Xeon).", "a r²SCAN relaxation in VASP, with the guest's force constants (109 atoms): 1,414 s on 32 vCPUs (Intel Xeon).", "a r²SCAN search for a saddle in VASP, with the guest's force constants and a descent to its ends, 2 runs (109 atoms): 3,483 to 5,658 s each on 32 vCPUs (AMD EPYC, Intel Xeon).", "a r²SCAN search for a saddle in VASP, from an elastic band, with the guest's force constants and a descent to its ends (109 atoms): 11,079 s on 32 vCPUs (AMD EPYC).", "PBEsol single points in VASP, with and without spin, 2 runs (109 atoms): 1,316 to 1,549 s each on 16 vCPUs (AMD EPYC, Intel Xeon)."]}